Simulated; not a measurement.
{"formula": "C14H15NO4", "space_group": "C2/c", "property": "electric field gradients and quadrupole couplings", "method": {"name": "r²SCAN+rVV10", "program": "dft", "known_error": "In our tests on 74 crystals, 83 quadrupole couplings of various elements lay typically 10% from the measured ones, and within 25% four times in five, though small ones can be far off."}, "notes": ["The gradients are for atoms at rest. Vzz is the tensor's principal value of largest size. A coupling is the size of eQVzz/h, for the isotope's tabulated quadrupole moment Q (Stone, IAEA, INDC(NDS)-0833, 2021). A site's number counts its element's sites in the structure's order.", "Our tests had no ²H, and no ¹⁴N in a molecule. Where water or a CH₃, NH₃ or NH₄ group turns, a measured coupling is an average, and can be far smaller.", "The remaining notes are on the crystal's structure and ground state.", "In a crystal of molecules, the gap in r²SCAN+rVV10 was typically 35 to 45% narrower than by G₀W₀ in our tests."], "caution": "Some of these results are doubtful; see the notes after them.", "values": {"sites": {"C1": {"Vzz_1e21_V_per_m2": 3.86, "asymmetry": 0.57}, "C2": {"Vzz_1e21_V_per_m2": 2.32, "asymmetry": 0.58}, "C3": {"Vzz_1e21_V_per_m2": 3.54, "asymmetry": 0.11}, "C4": {"Vzz_1e21_V_per_m2": 3.4, "asymmetry": 0.07}, "C5": {"Vzz_1e21_V_per_m2": 2.85, "asymmetry": 0.16}, "C6": {"Vzz_1e21_V_per_m2": 2.83, "asymmetry": 0.19}, "C7": {"Vzz_1e21_V_per_m2": 3.12, "asymmetry": 0.2}, "H1": {"Vzz_1e21_V_per_m2": -0.26, "asymmetry": 0.81, "isotope": "2H", "quadrupole_coupling_size_MHz": 0.018, "highest_NQR_line_MHz": 0.017}, "H2": {"Vzz_1e21_V_per_m2": 2.93, "asymmetry": 0.01, "isotope": "2H", "quadrupole_coupling_size_MHz": 0.202, "highest_NQR_line_MHz": 0.152}, "H3": {"Vzz_1e21_V_per_m2": 2.58, "asymmetry": 0.02, "isotope": "2H", "quadrupole_coupling_size_MHz": 0.178, "highest_NQR_line_MHz": 0.135}, "H4": {"Vzz_1e21_V_per_m2": 2.76, "asymmetry": 0.05, "isotope": "2H", "quadrupole_coupling_size_MHz": 0.19, "highest_NQR_line_MHz": 0.145}, "H5": {"Vzz_1e21_V_per_m2": 2.85, "asymmetry": 0.04, "isotope": "2H", "quadrupole_coupling_size_MHz": 0.197, "highest_NQR_line_MHz": 0.149}, "H6": {"Vzz_1e21_V_per_m2": 2.87, "asymmetry": 0.06, "isotope": "2H", "quadrupole_coupling_size_MHz": 0.198, "highest_NQR_line_MHz": 0.152}, "H7": {"Vzz_1e21_V_per_m2": 2.89, "asymmetry": 0.06, "isotope": "2H", "quadrupole_coupling_size_MHz": 0.2, "highest_NQR_line_MHz": 0.153}, "H8": {"Vzz_1e21_V_per_m2": 2.88, "asymmetry": 0.05, "isotope": "2H", "quadrupole_coupling_size_MHz": 0.199, "highest_NQR_line_MHz": 0.152}, "O1": {"Vzz_1e21_V_per_m2": 10.7, "asymmetry": 0.49, "isotope": "17O", "quadrupole_coupling_size_MHz": 6.61, "highest_NQR_line_MHz": 1.9}, "O2": {"Vzz_1e21_V_per_m2": -14.4, "asymmetry": 0.31, "isotope": "17O", "quadrupole_coupling_size_MHz": 8.91, "highest_NQR_line_MHz": 2.62}, "N": {"Vzz_1e21_V_per_m2": 0.6, "asymmetry": 0.83, "Vzz_axis": "at 35° to the line to its nearest atom, an H", "isotope": "14N", "quadrupole_coupling_size_MHz": 0.298, "highest_NQR_line_MHz": 0.285}}}, "structure": {"cell": {"a": 28.912, "b": 3.709, "c": 11.313, "beta": 94.11}, "sites": [["C", "8f", 0.0689, 0.1186, 0.4877], ["C", "8f", 0.1159, 0.1931, 0.5444], ["C", "8f", 0.1279, 0.1105, 0.6629], ["C", "8f", 0.1488, 0.3463, 0.4749], ["C", "8f", 0.1728, 0.1758, 0.7103], ["C", "8f", 0.1933, 0.4141, 0.5229], ["C", "8f", 0.2055, 0.3269, 0.6407], ["H", "4a", 0, 0, 0], ["H", "8f", 0.0176, 0.2513, 0.6938], ["H", "8f", 0.0232, 0.4289, 0.3002], ["H", "8f", 0.1026, -0.0084, 0.7175], ["H", "8f", 0.1385, 0.4118, 0.3835], ["H", "8f", 0.1822, 0.1058, 0.802], ["H", "8f", 0.2187, 0.4651, 0.9689], ["H", "8f", 0.2405, 0.377, 0.6784], ["O", "8f", 0.0371, 0.0222, 0.5566], ["O", "8f", 0.0615, 0.1476, 0.3787], ["N", "4e", 0, 0.5901, 0.25]], "relaxed_in": "r²SCAN+rVV10", "starting_structure": "a measured one from the Crystallography Open Database"}, "ground_state": {"method": "r²SCAN+rVV10", "program": "dft", "energy_above_hull_meV_per_atom": 131, "magnetic_order": "none"}, "notes_on_the_results": {"notes": ["By Löwdin's projections, N's p orbital along the axis of Vzz holds 1.40 electrons, and the two across it 1.42 each on average. These counts move charge from anions to cations, so they compare only between sites with like neighbours, and to about 0.03 electron. In our tests an imbalance of under 0.2 electron followed the gradient poorly.", "Where the asymmetry is near 1, Vzz's sign and axis say little.", "The remaining notes are on the crystal's structure and ground state.", "Its volume ends 6% smaller than in the measured structure from which it began. The calculation leaves out thermal and zero-point expansion."]}, "run_times": {"this_property": ["r²SCAN+rVV10 single point with electric field gradients (68 atoms, 80 k-points): 26 s on 16 vCPUs (Intel Xeon).", "r²SCAN+rVV10 single point (68 atoms, 80 k-points): 17 s on 16 vCPUs (AMD EPYC).", "Together these used 11 vCPU-minutes."]}}